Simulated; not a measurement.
{"formula": "Ba5Ga5Sn", "space_group": "P-6m2", "property": "electron–phonon coupling and superconductivity", "method": {"name": "An attempt at harmonic phonons and their coupling to the electrons by linear response in r²SCAN, without spin–orbit coupling", "program": "dft", "known_error": "In our tests, several metals that have been made had an imaginary phonon in PBEsol, and of the 48 that didn't, three had one in r²SCAN."}, "values": {"electron_phonon_coupling_lambda": null, "superconducting_temperature_K": null}, "structure": {"cell": {"a": 6.06, "c": 10.848}, "sites": [["Ba", "1a", 0, 0, 0], ["Ba", "2h", "1/3", "2/3", 0.3316], ["Ba", "2i", "2/3", "1/3", 0.2055], ["Ga", "2g", 0, 0, 0.3352], ["Ga", "3k", 0.8133, 0.1867, 0.5], ["Sn", "1c", "1/3", "2/3", 0]], "relaxed_in": "r²SCAN", "starting_structure": "a calculated one from the Materials Project"}, "ground_state": {"method": "r²SCAN", "program": "dft", "energy_above_hull_meV_per_atom": 10, "magnetic_order": "none"}, "notes_on_the_results": {"notes": ["No value is given. In r²SCAN it has an imaginary harmonic phonon, of 1.4i meV at q = (0.33, 0.33, 0.5) in the reciprocal axes of the cell that is given, which is small enough to be an error of the meshes or the functional. In that phonon, Ga has 63% of the atoms' mean square displacement and Ba 37%. That displacement is 65% in the plane of a and b and 35% along c. Of the mean square motion between Ga and its nearest neighbours (Ga), 5% is along the bonds and the rest across them. There were 2 runs, in which the phonons' mesh, the k-points and the Fermi surface's mesh stood for supercells of the following widths. At 12, 36 and 85 Å, some phonons came out imaginary between the calculated wavevectors. At 18, 36 and 109 Å, a calculated phonon was imaginary, at 1.4i meV. No larger mesh was tried, by our limits on a calculation's memory and time."]}, "run_times": {"this_property": ["r²SCAN single point, 2 runs (11 atoms): 11 s (48 k-points) and 33 s (405 k-points) on 4 vCPUs (AMD EPYC).", "r²SCAN relaxation, 2 runs (11 atoms, 6 steps): 16 s (144 k-points) and 20 s (405 k-points) on 16 vCPUs (AMD EPYC).", "r²SCAN DFPT electron–phonon coupling with its ground state, Boltzmann resistivity and Eliashberg equations, completed despite an imaginary phonon, 2 runs (11 atoms): 9.1 min (6×6×6 k-mesh, 2×2×2 q-mesh, 14×14×14 fine k- and q-mesh) and 16 min (144 k-points, 18-point q-mesh, 3,888-point fine k- and q-mesh) on 60 vCPUs.", "Together these used 26 vCPU-hours."]}}